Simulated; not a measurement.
{"formula": "Pm4N2S3", "space_group": "C2/m", "property": "refractive index and optical absorption", "method": {"name": "r²SCAN by independent particles, moved to HSE06's gap, without excitons, local fields, phonons or spin–orbit coupling", "program": "our DFT code", "known_error": "We have no test with 4f electrons held in the core, and in our tests on 54 other crystals with direct gaps over 1.2 eV, it missed the refractive index measured below the gap by 3% on average."}, "notes": ["The 4f electrons of Pm are held in the core, so every transition from or to them is missing, and the real crystal can absorb light below these onsets.", "The onsets share the error of HSE06's gap. In our tests on six semiconductors with 4f electrons in the core, HSE06's gap was narrower than the measured one, mostly an edge of absorption, by 0.35 eV on average and by up to 0.6.", "Coordinates of k are in the reciprocal axes of the conventional cell.", "The remaining notes are on the crystal's structure and ground state.", "Pm is calculated as trivalent, with its 4f electrons held in the core, so their moment and levels are left out. Its PAW file is pslibrary's, regenerated with an added f projector that was set by agreement with VASP.", "The gap in r²SCAN is typically 20 to 30% too narrow, by our tests."], "caution": "The crystal's structure or ground state is in some doubt; see the notes after the results.", "values": {"refractive_index_at_long_wavelengths": 2.44, "electronic_permittivity": 5.98, "refractive_index_at_589_nm": 2.62, "refractive_index_at_589_nm_by_polarisation": {"at 62° from c": 2.6, "at 23° from a": 2.62, "along b": 2.64}, "birefringence_at_long_wavelengths": 0.044, "birefringence_at_589_nm": 0.035, "abbe_number": null, "onset_of_direct_absorption_at_1_per_μm_eV": 2.97, "onset_above_band_gap_eV": 0.88, "onset_of_direct_absorption_at_10_per_μm_eV": 3.37, "direct_absorption_at_589_nm_per_μm": 0, "efficiency_of_an_ideal_solar_cell_0.5_μm_thick_by_direct_absorption_percent": 7.6}, "structure": {"cell": {"a": 13.352, "b": 3.959, "c": 10.225, "beta": 128.94}, "sites": [["Pm", "4i", 0.2447, 0, 0.3531], ["Pm", "4i", 0.4366, 0, 0.1436], ["N", "4i", 0.3539, 0, 0.6399], ["S", "2a", 0, 0, 0], ["S", "4i", 0.1692, 0, 0.7808]], "relaxed_in": "r²SCAN", "starting_structure": "a calculated one from the Alexandria database"}, "ground_state": {"method": "r²SCAN", "program": "our DFT code", "energy_above_hull_meV_per_atom": 0, "magnetic_order_without_4f_moments": "none"}, "notes_on_the_results": {"notes": ["Every transition is moved up by 0.55 eV, which makes the least direct gap 2.13 eV, as in HSE06. The band gap in HSE06 is 2.09 eV, and without phonons nothing is absorbed between the two.", "The transition across r²SCAN's least direct gap, at the zone-boundary point k = (1, 0, −0.5), is weak: its Kane energy 2|p|²/m is 0.15 eV, as a mean over polarisations. The first transition at that point whose mean Kane energy is 1 eV or more lies 1.52 eV higher.", "Direct absorption that is under 1 per μm, but can still matter in a thick piece, begins at the least direct gap of 2.13 eV.", "Some polarisation reaches 1 per μm at 2.95 eV, and at 3.30 eV all of them do, a spread of 0.35 eV. The first polarisation lies at 17° from c and the last at 60° from c, 77° apart.", "Up to 9 eV, the mean ε₂, smoothed by 0.1 eV, has peaks of 8.0 at 5.5 eV, 7.3 at 6.4 eV and 7.5 at 7.7 eV.", "The mean index rises by 0.1438 from 656 to 486 nm, for an Abbe number of 11.3, which doesn't count, since the crystal absorbs at or near those wavelengths.", "Sunlight (AM1.5G) offers 12.7 mA/cm² above the band gap of 2.09 eV, of which a film 500 nm thick on a mirror, with no reflection at its front, absorbs 4.7. With only the radiative loss of a perfect absorber with that gap, a film's efficiency would be 7.6%.", "The remaining notes are on the crystal's structure and ground state.", "Learned potentials relaxed some other structures of this formula and put them higher, and DFT didn't calculate them, so one may still be lower."]}, "run_times": {"this_property": ["Our DFT code, HSE06 single point with band energies (9 atoms, 60 k-points, bands at 4 k-points): 1.9 min on 16 vCPUs (Intel Xeon).", "Our DFT code, r²SCAN single point with independent-particle optics (9 atoms, 108 k-points, 96 bands, k·p interpolation between the k-points): 69 s on 4 vCPUs (Intel Xeon).", "Our DFT code, r²SCAN single point with independent-particle optics (9 atoms, 108 k-points, 1 k-point for the optics, 36 empty bands): 25 s on 4 vCPUs (Intel Xeon).", "Together these used 36 vCPU-minutes."]}}